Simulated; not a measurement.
{"formula": "AgAu15In4", "space_group": "P4/mmm", "property": "Bader charges", "method": {"name": "r²SCAN, with Bader's analysis of the density", "program": "our DFT code", "known_error": "In our tests on over 100 crystals, our DFT code's and VASP's mean charges of an element differed by 0.01 e in the median, and by about 0.3 e at most, in perchlorates, where our DFT code's match a calculation with all the electrons."}, "notes": ["Sites are numbered by element in the order of the structure's list, and are given only where an element's atoms differ by 0.05 e or more.", "A Bader charge is not an oxidation state: in a salt it's usually smaller, and in an alloy it also counts how the atoms share the space.", "Our own script averages the atoms' charges, and gives any maximum of the density on a bond between two like atoms of a non-metal or metalloid to those atoms.", "Electrons between the atoms, as in an electride, count as an atom's unless the density has a maximum there.", "The values leave out spin–orbit coupling."], "values": {"mean_charges_e": {"Ag": 0.28, "Au": -0.26, "In": 0.92}, "charges_of_unlike_sites_e": {"Au1": -0.11, "Au2": -0.3, "Au3": -0.31, "Au4": -0.31, "Au5": -0.21, "Au6": -0.29}, "mean_basin_volumes_Å3": {"Ag": 15.4, "Au": 19.1, "In": 15.4}}, "structure": {"cell": {"a": 4.173, "c": 20.909}, "sites": [["Ag", "1a", 0, 0, 0], ["Au", "1c", 0.5, 0.5, 0], ["Au", "2e", 0, 0.5, 0.5], ["Au", "2h", 0.5, 0.5, 0.1981], ["Au", "2h", 0.5, 0.5, 0.3983], ["Au", "4i", 0, 0.5, 0.0973], ["Au", "4i", 0, 0.5, 0.2979], ["In", "2g", 0, 0, 0.196], ["In", "2g", 0, 0, 0.3992]], "relaxed_in": "r²SCAN", "starting_structure": "a calculated one from the Alexandria database"}, "ground_state": {"method": "r²SCAN", "program": "our DFT code", "energy_above_hull_meV_per_atom": 20, "magnetic_order": "none"}, "run_times": {"this_property": ["Our DFT code, r²SCAN single point with Bader charges (20 atoms, 576 k-points): 64 s on 16 vCPUs (Intel Xeon)."]}}